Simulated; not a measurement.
{"formula": "SrSe", "space_group": "Fm-3m", "property": "the electronic and static permittivities, Born charges and optical vibrations at Γ", "method": {"name": "the dielectric response, starting from the crystal as relaxed in r²SCANh", "program": "our DFT code", "run_in": "r²SCANh", "by_quantity": ["birefringence: r²SCANh, of the electrons alone, at long wavelengths; in size", "refractive index: r²SCANh, of the electrons alone, at long wavelengths"], "in_general": "Perturbation theory gives the electronic permittivity and, except in most magnets, the Born charges. Where it can't take the ground state's functional, another stands in. Harmonic vibrations give the ions' part. Against measurements, r²SCAN's electronic permittivity was typically 5% off (HSE06's 2%), at worst 31% high or 66% low, and the top frequency 3%. Across 120 crystals, r²SCAN's static permittivity was typically 4% off below 20, and 21% above. Our DFT code gives the electrons' response and force constants. A repeat uses VASP. Our own scripts take slopes where runs give only forces or Berry phases, impose symmetry and sum rules, find the modes, and apply Gonze and Lee's formulas.", "caveats": ["Our DFT code calculated the response to a field and the vibrations at Γ by perturbation theory in r²SCANh, for the relaxed crystal. The field's k-mesh was a little too coarse. So the response is corrected by two thirds of the change that r²SCAN shows from that mesh to a converged one, since HSE06's electronic permittivity changed by about that share in our tests."]}, "values": {"electronic_permittivity": 4.55, "static_permittivity": 10.2, "refractive_index": 2.134, "birefringence": 0, "lowest_optical_vibration_at_Γ_in_cm⁻¹": 137, "highest_vibration_at_Γ_without_the_longitudinal_shift_in_cm⁻¹": 137, "highest_vibration_at_Γ_with_the_longitudinal_shift_in_cm⁻¹": 204}, "structure": {"cell": {"a": 6.268}, "sites": [["Sr", "4a", 0, 0, 0], ["Se", "4b", 0.5, 0.5, 0.5]], "relaxed_in": "r²SCANh", "starting_structure": "a measured one from the Crystallography Open Database"}, "notes_on_the_results": {"notes": ["Our DFT code calculated the response to a field and the vibrations at Γ by perturbation theory in r²SCANh, for the relaxed crystal. The field's k-mesh was a little too coarse. So the response is corrected by two thirds of the change that r²SCAN shows from that mesh to a converged one, since HSE06's electronic permittivity changed by about that share in our tests. Uncorrected, its mean is 4.54.", "Electronic permittivity ε∞, with the ions held: 4.55. Well below the gap and above the vibrations, the mean gives a refractive index of 2.134.", "Born charges in e, as means over directions: Sr +2.34, Se −2.34.", "Static permittivity, with the ions free and the cell held: 10.2. The ions' part comes from the vibration at 137 cm⁻¹, whose kinetic energy is 53% Se and 47% Sr.", "Optical vibrations at Γ, without the longitudinal shift, in cm⁻¹: 137* (×3). Those marked * are infrared-active. With the field that a long polar wave brings, the highest frequency in any direction is 204 cm⁻¹."]}, "run_times": {"this_calculation": ["Our DFT code, r²SCANh DFPT Γ-point phonons with their ground state (2 atoms, 5×5×5 k-mesh): 2.0 min on 16 vCPUs (Intel Xeon).", "Our DFT code, r²SCANh single point (2 atoms, 4×4×4 k-mesh): 11 s on 16 vCPUs (Intel Xeon).", "Our DFT code, r²SCANh DFPT permittivity and Born charges with their ground state, 2 runs (2 atoms): 9 s (4×4×4 k-mesh) and 38 s (6×6×6 k-mesh) on 16 vCPUs (Intel Xeon).", "Our DFT code, r²SCAN DFPT permittivity and Born charges with their ground state, 2 runs (2 atoms): 6 s (6×6×6 k-mesh) and 17 s (5×5×5 k-mesh, 6×6×6 k-mesh for the field's response in a reduced basis) on 4 vCPUs (Intel Xeon).", "Together these used 50 vCPU-minutes."]}}